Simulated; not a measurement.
{"formula": "LaPd2F8", "space_group": "C2/m", "property": "a calculation that gave no result", "of": {"calculation": "magnetocrystalline anisotropy", "settings": {"functional": "r2SCAN", "self-consistent": false}}, "method": {"name": "magnetocrystalline anisotropy, for the crystal as relaxed in r²SCAN", "program": "dft"}, "notes": ["The remaining notes are on the crystal's structure and ground state.", "r²SCAN can choose the wrong magnetic order, or give one to a crystal that really has none."], "caution": "The crystal's structure or ground state is in some doubt; see the notes after the results.", "structure": {"cell": {"a": 7.958, "b": 7.82, "c": 5.714, "beta": 113.01}, "sites": [["La", "2a", 0, 0, 0], ["Pd", "4i", 0.4296, 0, 0.7474], ["F", "4i", 0.1893, 0, 0.7595], ["F", "4i", 0.3319, 0, 0.2836], ["F", "8j", 0.0721, 0.2519, 0.2595]], "relaxed_in": "r²SCAN", "starting_structure": "a calculated one from the Alexandria database"}, "ground_state": {"method": "r²SCAN", "program": "dft", "energy_above_hull_meV_per_atom": 49, "magnetic_order": "antiferromagnetic"}, "notes_on_the_results": {"notes": ["The anisotropy is not settled, since second variation couldn't be solved, and self-consistent runs alone aren't made for an order of so low a symmetry. The finest k-mesh has 30 points, with a smearing of 0.05 eV.", "The remaining notes are on the crystal's structure and ground state.", "The crystal's relaxation moved far from the starting structure.", "Without a U, the gap in r²SCAN of a compound with moments on an open d shell can be several times too narrow."]}, "run_times": {"this_calculation": ["r²SCAN single point with force-theorem magnetic anisotropy, stopped by an error (22 atoms, 30 k-points, spin-polarised): 40 s on 16 vCPUs (AMD EPYC).", "r²SCAN single point (22 atoms, 30 k-points, spin-polarised): 13 s on 16 vCPUs (AMD EPYC).", "pymatgen, Ewald sums of magnetic dipoles: 1 s on 4 vCPUs (AMD EPYC).", "Together these used 14 vCPU-minutes."]}}